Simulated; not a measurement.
{"material": "amorphous Si₄₆Se₅₄", "nominal_atomic_percent": {"Se": 54.0, "Si": 46.0}, "how_its_cells_were_made": "A learned potential (a NEP) cooled 6 melts of about 100 atoms (starting temperature 1200 K) at 0.7 K/ps, under 0.3 GPa, and another, PET-MAD, annealed them. VASP, in r²SCAN+rVV10 without spin, then relaxed each glass's atoms and volume at 0 K. The melts were cooled under a load, which was chosen to bring six trial glasses near their measured densities. So fast a quench leaves more disorder than a real glass has, and the composition may really crystallise or unmix.", "cells": 6, "density": {"method": "The volume that VASP's r²SCAN+rVV10 gave after the learned potential's quench.", "known_error": "It was about 4% under the measured density in 32 chalcogenide glasses and films.", "g_per_cm3": 3.22}, "thermal_conductivity": {"method": "Calculated by the harmonic theory of Allen and Feldman, in r²SCAN+rVV10 without spin, by our plane-wave PAW DFT code. That relaxed each cell's atoms again at its volume, to 0.003 eV/Å, and found its force constants by perturbation theory, at 300 eV and Γ. They were interpolated to 4×4×4 wavevectors, with the long-ranged forces of the Born charges. A mode's diffusivity sums its couplings to the others by the heat flux, and we gave that sum's delta function a Gaussian's standard deviation of 0.57 to 0.59 meV, which is four spacings of the lower half of the modes. The modes have Bose–Einstein statistics, and the structure is frozen at every temperature. Anharmonicity, the long free paths of sound waves, any electrons' heat and a film's interfaces are left out.", "known_error": "It usually reads low, and it failed its check on changes. For about 35 chalcogenide glasses and films at room temperature, it gave a median of about 0.75 of the measured value, and 0.6 to 1.15 for eight in ten. Most bulk selenides read about 0.7, as did Ge₂Sb₂Te₅, the best-measured film, while one laboratory's films and two Te-rich glasses mostly read high. It followed the changes among bulk Ge–Ga–Se glasses, but among like tellurides it did worse than assuming none. Other temperatures are unchecked, and many such glasses soften or crystallise below 600 K.", "numerical_tests": "In tests on about ten chalcogenide cells, another k-point moved the value at 300 K by up to 4%, and the recommended 500 eV by about 1% at most. Leaving out the Born charges' forces lowered it by 2 to 6%. VASP's force constants, with our own sum, gave 7% more in one cell. Twice the atoms moved GeSe₂'s by −1 ± 3%.", "at_300_k_w_per_m_k": 0.192, "its_standard_error_over_the_cells": 0.008, "by_cell_at_300_k_w_per_m_k": {"1": 0.2, "2": 0.219, "3": 0.163, "4": 0.194, "5": 0.194, "6": 0.181}, "thermal_diffusivity_at_300_k_mm2_per_s": 0.152, "by_temperature_w_per_m_k": {"100 K": 0.15, "150 K": 0.17, "200 K": 0.181, "250 K": 0.188, "300 K": 0.192, "400 K": 0.197, "500 K": 0.199, "600 K": 0.201}}, "minimum_thermal_conductivity": {"method": "Cahill and Pohl's formula, for comparison, with the speeds of sound from Voigt's averages of VASP's r²SCAN+rVV10 elastic constants. For those a learned potential proposed how the ions follow a strain.", "known_error": "It reads high. For about 35 chalcogenides, the value at 300 K was a median 1.3 times the measured one, and 1.1 to 2.1 for eight in ten. Such cells' Young's moduli average about 14% under the measured ones, so the speeds are probably a little low.", "longitudinal_and_transverse_speeds_km_per_s": [3.23, 1.87], "at_300_k_w_per_m_k": 0.4, "at_high_temperature_w_per_m_k": 0.41}, "thermodynamics": {"method": "Our harmonic sums over the same r²SCAN+rVV10 modes of our DFT code, at constant volume.", "known_error": "They weren't checked against measurements. They leave out anharmonicity, expansion, the glass transition and the configurational entropy.", "heat_capacity_j_per_g_k": {"100 K": 0.232, "150 K": 0.299, "200 K": 0.344, "250 K": 0.373, "300 K": 0.392, "400 K": 0.415, "500 K": 0.426, "600 K": 0.433}, "vibrational_entropy_at_300_k_j_per_k_and_mole_of_atoms": 31.4, "zero_point_energy_mev_per_atom": 43.2}, "vibrations": {"method": "Our sums over the same harmonic r²SCAN+rVV10 modes and Allen–Feldman diffusivities of our DFT code, with the cells pooled. A participation ratio is 1 where all atoms share a mode's energy equally.", "known_error": "They weren't checked against measurements. In four cells of various glasses, VASP's wavenumbers agreed within about 5 cm⁻¹ (root mean square). So small a cell describes the lowest band poorly, and overstates a localised mode's participation ratio.", "columns": ["per cent of the modes", "their mean diffusivity in mm²/s", "per cent of the conductivity at 300 K", "their mean participation ratio at Γ", "per cent of the infrared intensity at Γ, by the Born charges of every cell"], "by_wavenumber_per_cm": {"0 to 50": [8.8, 0.42, 27.7, 0.28, 0.2], "50 to 100": [18.3, 0.225, 30.7, 0.33, 1.0], "100 to 150": [17.5, 0.152, 19.4, 0.38, 2.2], "150 to 200": [8.5, 0.086, 5.2, 0.3, 2.7], "200 to 250": [6.1, 0.06, 2.5, 0.2, 4.9], "250 to 300": [4.0, 0.056, 1.5, 0.2, 10.6], "300 to 350": [5.7, 0.055, 1.9, 0.16, 18.9], "350 to 400": [8.2, 0.094, 4.5, 0.18, 34.0], "400 to 450": [10.6, 0.077, 4.4, 0.19, 15.3], "450 to 500": [8.6, 0.043, 1.9, 0.13, 8.4], "500 to 550": [3.3, 0.013, 0.2, 0.06, 1.6], "550 to 600": [0.3, 0.003, 0.0, 0.04, 0.1]}}, "dielectric_response": {"method": "Perturbation theory in r²SCAN+rVV10 by our DFT code, on one shifted k-point, with the ions' part from the harmonic modes at Γ. One soft mode can dominate that part in a cell, so these are medians over every cell.", "known_error": "These weren't checked against measurements, and defect levels in a quenched cell's gap can inflate them. In 99 chalcogenide cells the electronic constant was a median 6% above that of a method in VASP, and the static one 9%.", "electronic_dielectric_constant": 6.14, "static_dielectric_constant": 7.96, "mean_born_charges_e": {"Se": -1.28, "Si": 1.51}}, "run_times": ["r²SCAN+rVV10 relaxation, perturbation theory with a field and Allen–Feldman sums in our DFT code, 6 runs (100 atoms): 664 to 794 s each on 16 vCPUs (AMD EPYC)."]}